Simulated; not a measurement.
{"formula": "CeCr2Al20", "space_group": "Fd-3m", "property": "surface energy and work function", "of": {"face": "(1 1 1)", "terminations": ["3 Al, with CrAl3 at 0.47 Å beneath it as cut", "Ce, with 3 Al at 0.70 Å beneath it as cut"]}, "method": {"name": "r²SCAN on a slab", "program": "dft"}, "notes": ["The cut breaks 33.5 Al–Al (2.71 to 3.08 Å), 13.4 Ce–Al (3.11 to 3.19 Å) and 3.4 Cr–Al (2.55 Å) bonds per nm², for the two new faces together.", "The slab's two sides differ, so its energy and stress are their means, and any pair of numbers is in the order of the terminations.", "The slab is bare and stoichiometric. A learned potential (PET-OMat) chose its cut and starting positions, from which r²SCAN relaxed it, with its middle held.", "The remaining notes are on the crystal's structure and ground state.", "r²SCAN leaves the 4f electron of trivalent Ce at the Fermi level, which can make an insulator a metal. A partly filled 4f shell has several states in r²SCAN, and a calculation can end in one that is up to 0.1 eV per atom above the lowest.", "r²SCAN can give a metal moments that are too large, or that the real one lacks, and can choose the wrong order."], "caution": "Some of these results are doubtful; see the notes after them.", "values": {"mean_surface_energy_J_per_m2": null, "work_function_eV": null}, "structure": {"origin_choice": 2, "cell": {"a": 14.375}, "sites": [["Ce", "8a", 0.125, 0.125, 0.125], ["Cr", "16d", 0.5, 0.5, 0.5], ["Al", "16c", 0, 0, 0], ["Al", "48f", 0.4894, 0.125, 0.125], ["Al", "96g", 0.0584, 0.0584, 0.3263]], "relaxed_in": "r²SCAN", "starting_structure": "a measured one from the Crystallography Open Database", "slab": {"atoms": 92, "thickness_A": 16.6, "surface_cell": {"a": 10.16, "b": 10.16, "gamma": 120.0}}}, "ground_state": {"method": "r²SCAN", "program": "dft", "energy_above_hull_meV_per_atom": 0, "magnetic_order": "ferromagnetic"}, "notes_on_the_results": {"notes": ["Those differ slightly, which adds to the error of any difference between the runs, and can by itself fail a check.", "The slab, or the cell that it's set against, may not have kept the crystal's state of spins and orbitals. So its figures are unreliable, and none is given as a value."], "on_the_method": {"known_error": "None applies, since it gives no value."}}, "run_times": {"this_property": ["The learned potential PET-OMat, first guess at the structure, which DFT may not use (46 atoms): 9 s on 4 vCPUs (Intel Xeon).", "The learned potential PET-OMat, screening and relaxations of candidate slabs, 4 runs: from 56 s (at most 96 atoms, 1 face) to 4.2 min (at most 200 atoms, 4 faces) on 16 vCPUs, summing to 7.9 min.", "r²SCAN relaxation in a fixed cell, 4 runs (92 atoms, spin-polarised, cell with vacuum): from 3.0 min (16 k-points, 5 steps) to 6.8 min (12 k-points, 6 steps) on 16 vCPUs, summing to 17 min.", "r²SCAN single point, 7 runs (spin-polarised): from 1.9 min (46 atoms, 288 k-points) to 9.6 min (46 atoms, 312 k-points) on 16 vCPUs, summing to 38 min.", "r²SCAN relaxation in a fixed cell, 2 runs (92 atoms, 16 k-points, spin-polarised, cell with vacuum, 5 steps): 22 to 82 min each on 16 vCPUs (Intel Xeon).", "r²SCAN single point, with its SCF unconverged (92 atoms, 36 k-points, spin-polarised, cell with vacuum): 64 min on 16 vCPUs (Intel Xeon).", "r²SCAN single point (92 atoms, 36 k-points, spin-polarised, cell with vacuum): 55 min on 32 vCPUs (Intel Xeon).", "r²SCAN single point (92 atoms, 36 k-points, spin-polarised, cell with vacuum): 83 min on 16 vCPUs (AMD EPYC).", "Together these used 113 vCPU-hours.", "These runs were for 6 cuts of its faces together."]}}